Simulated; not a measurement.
{"formula": "Ti2Be17", "space_group": "R-3m", "property": "Bader charges", "method": {"name": "r²SCAN, with Bader's analysis of the density", "program": "our DFT code", "known_error": "In our tests on over 100 crystals, our DFT code's and VASP's mean charges of an element differed by 0.01 e in the median, and by about 0.3 e at most, in perchlorates, where our DFT code's match a calculation with all the electrons."}, "notes": ["A Bader charge is not an oxidation state: in a salt it's usually smaller, and in an alloy it also counts how the atoms share the space.", "Our own script averages the atoms' charges, and gives any maximum of the density on a bond between two like atoms of a non-metal or metalloid to those atoms.", "Electrons between the atoms, as in an electride, count as an atom's unless the density has a maximum there."], "caution": "Some of these results are doubtful; see the notes after them.", "structure": {"cell": {"a": 7.332, "c": 10.73}, "sites": [["Ti", "6c", 0, 0, 0.3362], ["Be", "6c", 0, 0, 0.0988], ["Be", "9d", 0.5, 0, 0.5], ["Be", "18f", 0.2951, 0, 0], ["Be", "18h", 0.1645, 0.8355, 0.4889]], "relaxed_in": "r²SCAN", "starting_structure": "a calculated one from the Materials Project"}, "values": {"mean_charges_e": {"Ti": 1.32, "Be": null}, "mean_basin_volumes_Å3": {"Ti": 10.6, "Be": 4.2}, "electrons_outside_the_atoms_per_formula_unit": null}, "ground_state": {"method": "r²SCAN", "program": "our DFT code", "energy_above_hull_meV_per_atom": 0, "magnetic_order": "none"}, "notes_on_the_results": {"notes": ["The density has maxima away from the nuclei, whose 19.77 electrons per formula unit belong to no atom.", "Some are so faint that a small change of the density could remove them. Be has +1.01 e with them and about +0.64 without, so its charge is not settled.", "The basins leave out 45% of the cell, where the density is under 0.001 electrons per bohr³ or belongs to no atom."]}, "run_times": {"this_property": ["Our DFT code, r²SCAN single point with Bader charges (19 atoms, 9×9×9 k-mesh): 48 s on 16 vCPUs (AMD EPYC)."]}}